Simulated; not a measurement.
{"material": "amorphous Ge₃₁As₂₈Se₄₁", "nominal_atomic_percent": {"As": 28.0, "Ge": 31.0, "Se": 41.0}, "how_its_cells_were_made": "A learned potential (a NEP) cooled 6 melts of about 100 atoms (starting temperature 1200 K) at 0.7 K/ps, under 0.3 GPa, and another, PET-MAD, annealed them. VASP, in r²SCAN+rVV10 without spin, then relaxed each glass's atoms and volume at 0 K. The melts were cooled under a load, which was chosen to bring six trial glasses near their measured densities. So fast a quench leaves more disorder than a real glass has, and the composition may really crystallise or unmix.", "cell": "Number 6 of 6. One cell's values scatter about the glass's.", "atoms_in_the_cell": {"As": 28, "Ge": 31, "Se": 41}, "structure": {"method": "A learned potential's quench, last relaxed in r²SCAN+rVV10 by our DFT code.", "cubic_cell_side_angstrom": 13.987, "positions_angstrom": {"As": [[4.8, 12.4, 4.52], [13.39, 12.13, 11.91], [4.75, 5.9, 13.33], [11.79, 0.01, 12.17], [11.23, 2.66, 8.22], [1.17, 7.23, 5.5], [13.44, 8.79, 6.55], [4.49, 0.93, 4.76], [1.4, 0.95, 7.46], [10.61, 8.63, 11.42], [13.39, 10.7, 5.01], [8.74, 9.99, 1.25], [0.65, 9.59, 8.61], [13.13, 0.58, 0.22], [12.55, 11.29, 1.3], [6.65, 10.81, 4.49], [11.26, 7.66, 9.12], [10.37, 1.49, 6.12], [2.89, 11.98, 5.96], [6.45, 7.52, 0.17], [2.12, 0.21, 5.18], [2.45, 8.73, 11.46], [9.98, 13.02, 13.65], [3.89, 10.41, 12.58], [10.7, 10.02, 9.4], [11.39, 13.48, 1.7], [10.66, 10.65, 13.87], [13.75, 7.47, 9.51]], "Ge": [[2.56, 7.18, 13.38], [1.22, 13.73, 11.36], [6.4, 6.81, 6.96], [2.97, 4.31, 6.38], [7.92, 2.93, 9.16], [5.88, 8.99, 12.25], [5.44, 5.47, 3.71], [0.0, 2.5, 6.17], [12.95, 8.13, 11.69], [12.2, 6.28, 1.41], [7.5, 11.82, 2.37], [4.24, 1.28, 11.59], [2.83, 8.01, 1.9], [8.63, 5.66, 6.36], [12.97, 6.1, 13.05], [6.6, 9.34, 9.29], [4.32, 11.76, 10.53], [4.32, 3.92, 0.95], [8.08, 12.63, 5.43], [9.62, 8.88, 3.37], [12.9, 11.15, 9.58], [2.71, 3.12, 10.47], [1.73, 10.67, 4.26], [10.61, 13.27, 7.32], [6.19, 4.47, 11.98], [4.05, 12.68, 2.22], [9.56, 3.46, 12.38], [11.16, 5.51, 4.39], [6.96, 13.45, 7.67], [12.04, 2.76, 0.37], [12.07, 9.68, 3.14]], "Se": [[1.46, 3.66, 4.69], [3.26, 2.41, 7.97], [1.18, 5.2, 13.03], [12.84, 13.07, 8.13], [12.79, 4.06, 2.2], [5.13, 8.79, 1.7], [5.91, 2.34, 13.09], [0.61, 9.24, 13.05], [10.21, 11.54, 5.7], [2.35, 6.34, 7.44], [5.21, 4.09, 5.67], [5.47, 7.53, 10.37], [5.89, 4.04, 9.64], [12.82, 4.21, 7.32], [8.96, 12.92, 9.01], [2.77, 0.11, 13.14], [2.98, 8.68, 4.77], [7.6, 1.86, 7.12], [6.52, 4.15, 2.12], [8.37, 5.46, 12.21], [2.0, 11.45, 2.0], [0.58, 1.92, 10.61], [8.98, 1.68, 10.89], [3.23, 5.66, 2.81], [9.66, 2.53, 0.56], [3.94, 1.1, 2.43], [9.2, 4.06, 4.71], [9.96, 6.67, 2.17], [6.66, 7.31, 4.51], [13.57, 7.83, 2.58], [12.5, 1.24, 4.86], [4.88, 10.71, 8.46], [7.58, 10.35, 11.22], [10.41, 7.21, 6.02], [9.66, 4.51, 8.61], [5.81, 12.32, 0.71], [7.93, 8.78, 7.47], [5.83, 13.57, 10.93], [8.2, 13.9, 3.34], [2.35, 12.67, 9.56], [12.01, 3.97, 12.14]]}}, "density": {"method": "The volume that VASP's r²SCAN+rVV10 gave after the learned potential's quench.", "known_error": "It was about 4% under the measured density in 32 chalcogenide glasses and films.", "g_per_cm3": 4.6}, "thermal_conductivity": {"method": "Calculated by the harmonic theory of Allen and Feldman, in r²SCAN+rVV10 without spin, by our plane-wave PAW DFT code. That relaxed the cell's atoms again at its volume, to 0.003 eV/Å, and found its force constants by perturbation theory, at 300 eV and Γ. They were interpolated to 4×4×4 wavevectors, with the long-ranged forces of the Born charges. A mode's diffusivity sums its couplings to the others by the heat flux, and we gave that sum's delta function a Gaussian's standard deviation of 0.44 meV, which is four spacings of the lower half of the modes. The modes have Bose–Einstein statistics, and the structure is frozen at every temperature. Anharmonicity, the long free paths of sound waves, any electrons' heat and a film's interfaces are left out.", "known_error": "It usually reads low, and it failed its check on changes. For about 35 chalcogenide glasses and films at room temperature, it gave a median of about 0.75 of the measured value, and 0.6 to 1.15 for eight in ten. Most bulk selenides read about 0.7, as did Ge₂Sb₂Te₅, the best-measured film, while one laboratory's films and two Te-rich glasses mostly read high. It followed the changes among bulk Ge–Ga–Se glasses, but among like tellurides it did worse than assuming none. Other temperatures are unchecked, and many such glasses soften or crystallise below 600 K.", "at_300_k_w_per_m_k": 0.171, "along_x_y_and_z_at_300_k_w_per_m_k": [0.162, 0.188, 0.161], "by_temperature_w_per_m_k": {"100 K": 0.152, "150 K": 0.162, "200 K": 0.167, "250 K": 0.169, "300 K": 0.171, "400 K": 0.172, "500 K": 0.173, "600 K": 0.173}}, "dielectric_response": {"method": "Perturbation theory in r²SCAN+rVV10 by our DFT code, on one shifted k-point, with the ions' part from the harmonic modes at Γ. One soft mode can dominate that part in a cell.", "known_error": "These weren't checked against measurements, and defect levels in a quenched cell's gap can inflate them. In 99 chalcogenide cells the electronic constant was a median 6% above that of a method in VASP, and the static one 9%. In this cell, the program warned that the k-points may be too few for this response.", "electronic_dielectric_constant": 9.71, "static_dielectric_constant": 14.0, "mean_born_charges_e": {"As": 0.15, "Ge": 2.07, "Se": -1.67}}, "run_times": ["r²SCAN+rVV10 relaxation, perturbation theory with a field and Allen–Feldman sums in our DFT code (100 atoms): 938 s on 16 vCPUs (AMD EPYC)."]}